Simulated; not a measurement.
{"formula": "BaSrTa2O7", "space_group": "Immm", "property": "relaxed structure and formation energy", "method": {"name": "r²SCAN", "program": "dft", "known_error": "On oxides and halides in our tests, it missed measured formation enthalpies by 0.07 eV per atom and volumes by 1% on average. Its competing phases and elements may have used one too. Put on one zero, their energies agreed within 0.13 meV per atom in nine of ten, but about one magnetic run in fifty ended in another state."}, "notes": ["A learned potential took the relaxation's first steps, and DFT finished it. No distortion of lower symmetry was looked for, except any that an order of spins or orbitals brings, so the crystal may be unstable against one.", "The values with spin–orbit coupling rest on a further run, with no atom moved. All the others leave it out.", "The hull is built from a list of measured and predicted phases of these elements, in the same method. Most of those were relaxed by a learned potential and then loosely by DFT, which in a few left the potential's cell as it was.", "In our tests the cohesive energies of 22 transition metals missed by 0.4 eV per atom on average, and a compound carries its elements' errors in proportion.", "A label such as Sr1 counts that element's sites, in the structure's order.", "The formation energy is relative to bcc Ba, fcc Sr (ferromagnetic in r²SCAN, unlike the real metal; the moments lower that metal by about 8 meV per Sr atom), bcc Ta and O₂ molecules.", "Our list of phases has no other structure of this formula, so none was compared.", "The gap in r²SCAN is typically 20 to 30% too narrow, by our tests."], "structure": {"cell": {"a": 3.993, "b": 7.838, "c": 20.294}, "sites": [["Ba", "4i", 0, 0, 0.2378], ["Sr", "2a", 0, 0, 0], ["Sr", "2d", 0.5, 0, 0.5], ["Ta", "8l", 0, 0.2519, 0.3972], ["O", "4h", 0, 0.2129, 0.5], ["O", "4i", 0, 0, 0.3877], ["O", "4j", 0.5, 0, 0.0795], ["O", "8l", 0, 0.2464, 0.0924], ["O", "8l", 0, 0.2964, 0.3072]], "relaxed_in": "r²SCAN", "before_relaxation": {"source": "a measured one from the Crystallography Open Database", "space_group": "Immm", "cell": {"a": 3.994, "b": 7.843, "c": 20.161}, "sites": [["Ba", "4i", 0, 0, 0.2365], ["Sr", "2a", 0, 0, 0], ["Sr", "2d", 0.5, 0, 0.5], ["Ta", "8l", 0, 0.2521, 0.396], ["O", "4h", 0, 0.218, 0.5], ["O", "4i", 0, 0, 0.3824], ["O", "4j", 0.5, 0, 0.086], ["O", "8l", 0, 0.247, 0.0923], ["O", "8l", 0, 0.294, 0.3067]]}}, "values": {"formation_energy_eV_per_atom": -3.331, "energy_above_hull_meV_per_atom": 0, "cohesive_energy_eV_per_atom": 6.93, "band_gap_eV": 2.74, "gap_is_direct": false, "least_direct_gap_eV": 3.21, "density_g_per_cm3": 7.31, "volume_Å3_per_atom": 14.44, "magnetic_order": "none", "formation_energy_with_spin_orbit_eV_per_atom": -3.328, "band_gap_with_spin_orbit_eV": 2.73, "least_direct_gap_with_spin_orbit_eV": 3.17, "dimensions_of_bonding": 3, "is_polar": false, "nearest_neighbours_Å": {"Ta–O": 1.86, "Sr–O": 2.57, "Ba–O": 2.71}, "neighbours": {"Ba": "7 O (4 at 2.71, 2 at 2.72 and 1 at 3.04 Å) [2 more O at 3.53 Å]", "Sr1": "12 O (4 at 2.57, 4 at 2.69 and 4 at 3.01 Å) [SrO₁₂ cuboctahedron]", "Sr2": "12 O (4 at 2.60, 4 at 2.73 and 4 at 3.03 Å) [SrO₁₂ cuboctahedron]", "Ta": "6 O at 1.86 to 2.11 Å [TaO₆ octahedron, uneven bonds, angles 84 to 96°]", "O1": "2 Ta at 2.11 Å (163° apart) and 4 Sr (2 at 2.60 and 2 at 3.01 Å)", "O2": "2 Ta at 1.98 Å (169° apart), 2 Sr at 3.03 Å and 1 Ba at 3.04 Å", "O3 and O4": "2 Ta at 2.00 to 2.01 Å (153 to 168° apart) and 2 Sr at 2.57 to 2.73 Å", "O5": "1 Ta at 1.86 Å and 3 Ba (2 at 2.71 and 1 at 2.72 Å)"}, "shortest_distances_of_other_pairs_Å": {"Sr–Ta": 3.48, "Ba–Ta": 3.79, "Ta–Ta": 3.89, "Sr–Sr": 3.92, "Ba–Ba": 3.99}, "lowest_mixture_of_other_formulas": [{"formula": "Sr2Ta2O7", "space_group": "Cmcm", "share_of_atoms": 0.5, "formation_energy_eV_per_atom": -3.331, "structure_is_from": "the Materials Project"}, {"formula": "Ba5Ta4O15", "space_group": "P-3m1", "share_of_atoms": 0.364, "formation_energy_eV_per_atom": -3.315, "structure_is_from": "the Materials Project"}, {"formula": "BaTa2O6", "space_group": "Pbam", "share_of_atoms": 0.136, "formation_energy_eV_per_atom": -3.283, "structure_is_by_analogy": true}], "energy_above_that_mixture_meV_per_atom": -12}, "measured": ["Measured at an unlisted temperature: a = 3.994 Å, b = 7.843 Å and c = 20.161 Å (Solid State Sciences 6, 53, 2004; COD 1529192). The relaxed volume is 0.6% larger. In the measured cell, the relaxed fractional coordinates put every atom within 0.14 Å of its measured place.", "Measured: volume 14.35 Å³/atom (diffraction)."], "notes_on_the_results": {"notes": ["Through its 7 O, Ba shares edges with 6 Ba and 2 Ta, and corners with 2 Sr and 4 Ta. Through its 12 O, Sr1 shares faces with 4 Sr and 8 Ta, and corners with 4 Sr. Through its 12 O, Sr2 shares faces with 4 Sr and 8 Ta, and corners with 4 Ba and 4 Sr. Through its 6 O, Ta shares faces with 4 Sr, an edge with 1 Ba, and corners with 2 Ba and 5 Ta (Ta–O–Ta 153 to 169°).", "The relaxed crystal is itself among the listed phases, one from the Materials Project, and the Materials Project or the COD lists a sample in its space group.", "No moments survive from a start with parallel spins.", "The band gap is indirect, from the zone-boundary point k = (0.5, 0, 0.5) to the zone-boundary point k = (0, 0, 1). The least direct gap lies at Γ. Here k is in the reciprocal axes of the conventional cell."]}, "run_times": {"relaxation_and_ground_state": ["r²SCAN single point, 3 runs (22 atoms): from 10 s (24 k-points) to 22 s (120 k-points) on 4 vCPUs (AMD EPYC), summing to 52 s.", "r²SCAN relaxation (22 atoms, 36 k-points, 5 steps): 9 s on 16 vCPUs (AMD EPYC).", "r²SCAN single point with band energies (22 atoms, 36 k-points, bands at 61 k-points): 10 s on 16 vCPUs (AMD EPYC).", "r²SCAN single point with band energies (22 atoms, 36 k-points, bands at 14 k-points): 13 s on 4 vCPUs (AMD EPYC).", "r²SCAN+SOC single point with band energies (22 atoms, 24 k-points, bands at 10 k-points): 11 s on 16 vCPUs (AMD EPYC).", "Together these used 12 vCPU-minutes."]}}